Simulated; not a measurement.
{"title": "Selective deposition: binding and first reactions of HfCl₄ [hafnium tetrachloride] on bare Ru(0001)", "notation": "A star marks what is bound to the surface.", "series": [{"series": "Selective deposition: HfCl₄ [hafnium tetrachloride] on each surface", "what_changes": "the surface"}, {"series": "Selective deposition: each precursor on bare Ru(0001)", "what_changes": "the precursor"}], "method": {"slab": "The slab was cut from the bulk crystal, with 4 atomic layers. The lowest 2 are held at the bulk's places. For this record DFT relaxed all but the 32 held atoms of the slab's 64 (Ru₆₄), in a periodic cell of 10.79 by 10.79 Å at 120° (1.01 nm²) that is 25 Å high.", "dft": "Plane-wave PAW DFT in our DFT code, with a cutoff of 510 eV (around which the plane waves fade out), a 3×3 mesh of k-points shifted from Γ by 0.5 and 0.5 of a step, Gaussian smearing of 0.2 eV and a dipole correction. Each gas is one molecule in a box, at the same cutoff. Structures were converged on r²SCAN+rVV10's own forces, to 0.03 eV/Å unless a doubt says otherwise, by our optimiser, in which a learned potential only chooses the next point. Each energy is then a single point with a search for lower electronic states, magnetic ones included. The values in optB88-vdW, rev-vdW-DF2 and RPBE are such single points on r²SCAN+rVV10's structures, and not those methods' own minima or saddles. RPBE has no dispersion term, so can put a state that dispersion binds, as it does a large adsorbed molecule, far too high. VASP 6.6.1 repeated r²SCAN+rVV10's single points, with its own PAW datasets and a cutoff of 600 eV.", "search_for_poses": "Poses of the whole molecule were proposed by the learned potential PET-MAD-S 1.6.0 and another learned potential, from 208 starts and by brief heating. DFT relaxed 6 of the lowest. The bound state is the lowest that stayed whole, of those and of the reactions' own starts, and a lower one may exist.", "search_for_reactions": "The sorts of reaction were chosen by rule, from the molecule's groups and the face's sites. Each was searched with the potential PET-MAD (PET-MAD-S 1.6, learned from r²SCAN without spin), with D3(BJ) added, from many docked starts at a few sites of each kind and from the lowest poses, by climbing from half-made bonds and by driving them. DFT followed the likeliest paths of the likeliest sorts, going by their tops and by how firmly their products are held. A product is its own path's, and a lower one may lie at another site. A saddle has a negative curvature in DFT, and was followed down on both sides. No barrier was searched for between the gas, the bound state and a path's own start. A lower path, or another reaction altogether, may exist.", "warnings": "The optimiser's points go through the program's interface for dynamics, which can warn of a trajectory's energy whenever the search jumps to an unrelated structure. A real change of electronic state at a given structure shows against its single point, and is then listed as a doubt.", "states": "All of these are r²SCAN+rVV10's, unless a key names another method. An atom's number is its place in the cell, and a bonded neighbour is any atom within about 1.3 times the sum of the covalent radii, which at a saddle can be a mere contact. Energies count from the surface before the step, with any arriving gas far away. An imaginary wavenumber is from DFT's curvature along a direction that the optimiser's model gave, so its size is a lower limit. Where a molecule has no bound empty level, its LUMO is a state of its box. A d band's centre is taken from 10 eV below the Fermi level to 5 eV above. The dipole is the whole cell's, and is positive where its positive end is on top. Lists of vibrations hold the other atoms still, and so can give a smaller imaginary one. Positions are those of the molecule and the atoms that hold it, with the vacuum along +z."}, "known_errors": ["This method's transition states missed our check against measurements: r²SCAN+rVV10 put 18 of 19, mostly of small molecules on silicon and metals, lower against the gas than experiments do, and was off by 0.38 eV on average (76% of their mean size, or 3.7 decades in a rate at 250 °C), and rev-vdW-DF2 by 0.30 eV (59%). A second check judged r²SCAN+rVV10's mean errors by pass marks that we fixed beforehand. Its measurements are mostly of small molecules, and its desorptions mostly of weakly bound ones, near 200 K. The 55 free-energy barriers to desorption from metals were 22% off, mostly too high, which passes, but is no better than guessing one value for all (rev-vdW-DF2 was 30% off, mostly too low, and misses). Without Au and Ag r²SCAN+rVV10's error is 32%, which would miss. The 31 on bare oxides and graphite were 18% off, which passes (rev-vdW-DF2 was 29% off, and misses). The 20 prefactors of desorption were 1.5 decades off, mostly too high, which only just passes, but is no better than guessing one value for all. The 16 free-energy barriers to a first reaction on metals were 26% off, mostly too low, which misses (rev-vdW-DF2 was 26% off, mostly too low, and misses). The 14 free-energy barriers to a layer's decomposition on metals were 51% off, mostly too high, which misses, and is no better than guessing one value for all (rev-vdW-DF2 was 50% off, and misses). The worst was four times too high, in a perfect layer that left its fragments no free site, and 3 more layers gave no value. The 10 chances that a precursor reacts at a collision were 4.2 decades off, too high in 8, which misses, and is no better than guessing one value for all (rev-vdW-DF2 was 4.0 decades off, too high in 8, and misses). About half of those references are our estimates from the dose that saturates a face, whereas the calculation is for its best site. The 12 chances that H₂ or CH₄ reacts at a collision with a metal were 1.6 decades off, too high in 12, which passes (rev-vdW-DF2 was 1.0 decades off, too high in 10, and passes). The 43 full layers' densities were 27% off, which misses. On metals the outcome was right for 42 of 43 molecules that react on heating, and 18 of 27 that leave whole, which misses. Another 5 of its slowest cases hadn't ended. No rate was checked for a precursor of Mo, Ru or Hf, on a native oxide, or for any precursor on a layer.", "In r²SCAN+rVV10, 39 bound states moved by 0.02 eV on average (1% of the binding), and by 0.2 eV at most. The tops of 34 fastest reactions moved by 0.11 eV (11% of the barrier): four were lower by 0.1 to 0.5 eV, and three were higher, the worst by 0.8 and 1.2 eV. Once a slower reaction's top fell by 0.5 eV, which made it the fastest. Both searches share their potentials and their rules for sites, so they can miss the same path.", "Outside the rates, energies are electronic ones, extrapolated to no smearing, with no zero-point, thermal or entropy terms and no spin–orbit coupling. They hold for this slab and coverage, and the slab's size wasn't varied for this case.", "The face is one ideal slab, without steps, defects or impurities other than any that its description names, and it carries one such molecule in each cell.", "These are calculated steps on ideal slabs, and no forecast of whether or where a film grows, even where the methods agree. A rule that we built on such steps called 22 of 50 published cases of selective deposition rightly (44%), where always saying “no selectivity” gets 25."], "binding": {"value": {"quantity": "adsorption energy, which is negative where it binds. With its sign turned it's the barrier to desorption, if none lies in the way of adsorption", "eV": {"r²SCAN+rVV10": -2.91, "optB88-vdW": -2.38, "rev-vdW-DF2": -2.4, "RPBE": -0.6, "r²SCAN+rVV10 in VASP": -2.92}, "agreement": "The slab's 3 methods with dispersion agree on the sign, and span 0.53 eV, or 18% of r²SCAN+rVV10's value. RPBE, without dispersion, has the same sign as r²SCAN+rVV10."}, "relaxed_poses_above_the_lowest_in_r²SCAN+rVV10_eV": "0.00, 0.00, 0.00, 0.03 (it reacted), 0.05, 0.07. These are the relaxations' own energies, before any search for a lower magnetic state.", "held_by": "4 bonds between its Hf and the face's Ru and 3 bonds between its Cl and the face's Ru", "shortest_distances_Å": {"its Hf to the face's Ru": 2.54, "its Cl to the face's Ru": 2.45}, "its_most_stretched_bond": "Hf–Cl, by 10%", "states": {"the surface alone": {"bonded_neighbours_Å": {"Ru49": "9 Ru at 2.57 to 2.70", "Ru53": "9 Ru at 2.57 to 2.70"}, "bader_charges_e": {"Ru49": -0.06, "Ru53": -0.06}, "work_function_eV": 5.15, "d_band_centres_from_the_fermi_level_eV": {"Ru49": -1.65, "Ru53": -1.65}, "dipole_e_Å": 0.02}, "the free molecule": {"bonded_neighbours_Å": {"Hf65": "Cl69 2.30, Cl66 2.30, Cl68 2.30, Cl67 2.30", "Cl69": "Hf65 2.30"}, "bader_charges_e": {"Hf65": 2.39, "Cl69": -0.6}, "homo_lumo_gap_eV": {"r²SCAN+rVV10": 5.88}}, "the bound molecule": {"bonded_neighbours_Å": {"Ru49": "Cl69 2.45, 9 Ru at 2.58 to 2.82, Hf65 3.05", "Ru53": "Hf65 2.54, 9 Ru at 2.57 to 2.82", "Hf65": "Cl68 2.34, Cl66 2.51, Cl67 2.51, Cl69 2.52, Ru53 2.54, Ru49 3.05, Ru52 3.33, Ru54 3.34", "Cl69": "Ru49 2.45, Hf65 2.52"}, "bader_charges_e": {"Ru49": 0.02, "Ru53": -0.41, "Hf65": 2.11, "Cl69": -0.59, "sum over the atoms from the gas": -0.32}, "work_function_eV": 5.31, "dipole_e_Å": -0.09}}, "vibrations": {"method": "r²SCAN+rVV10, harmonic, with imaginary wavenumbers written as negative", "moving_atoms": "Cl4Hf", "zero_point_energy_less_the_reactants_eV": 0.02, "wavenumbers_per_cm": [356, 268, 256, 245, 211, 193, 175, 142, 128, 103, 93, 54, 44, 36, 34]}, "positions_Å": "Ru49 1.28 0.77 12.33; Ru52 2.71 -1.58 12.35; Ru53 4.10 0.78 12.27; Ru54 2.70 3.14 12.36; Hf65 3.24 0.77 14.66; Cl66 2.91 3.25 14.81; Cl67 2.95 -1.72 14.80; Cl68 5.02 0.78 16.18; Cl69 0.72 0.74 14.71"}, "reactions": [{"sort": "scission of its Hf–Cl bond", "equation": "HfCl₄ → HfCl₃* + Cl*", "reacting_bonds": {"where_the_path's_search_began": "with the molecule's Hf brought to a Ru atom bonded to nine Ru, and its Cl to a Ru atom bonded to nine Ru", "bonds_to_break": ["Hf65–Cl69"], "pairs_that_the_search_drew_together": ["Hf65–Ru58", "Cl69–Ru53"]}, "outcome": "Three saddles were found on the path.", "doubts": ["Some of these results are doubtful; see the notes after them."], "values": [{"quantity": "barrier, from the bound molecule to the highest saddle", "eV": {"r²SCAN+rVV10": 0.1, "optB88-vdW": 0.13, "rev-vdW-DF2": 0.08, "RPBE": 0.16, "r²SCAN+rVV10 in VASP": 0.1}, "agreement": "The slab's 3 methods with dispersion span 0.05 eV, about a value near zero."}, {"quantity": "energy of the highest saddle, from the reactants apart", "eV": {"r²SCAN+rVV10": -2.82, "optB88-vdW": -2.24, "rev-vdW-DF2": -2.32, "RPBE": -0.45, "r²SCAN+rVV10 in VASP": -2.82}, "agreement": "The slab's 3 methods with dispersion agree on the sign, and span 0.58 eV, or 21% of r²SCAN+rVV10's value. RPBE, without dispersion, has the same sign as r²SCAN+rVV10."}, {"quantity": "reaction energy with all the products on the surface, from the reactants apart", "eV": {"r²SCAN+rVV10": -2.92, "optB88-vdW": -2.32, "rev-vdW-DF2": -2.41, "RPBE": -0.58, "r²SCAN+rVV10 in VASP": -2.92}, "agreement": "The slab's 3 methods with dispersion agree on the sign, and span 0.60 eV, or 21% of r²SCAN+rVV10's value. RPBE, without dispersion, has the same sign as r²SCAN+rVV10."}], "notes": ["Where two minima follow each other on the path, the saddle between them wasn't located. They can differ in conformation or in bonding."], "states": [{"state": "the path's start", "is": "a minimum", "energy_eV": -2.91, "lengths_Å": {"Hf65–Cl69": 2.53, "Hf65–Ru58": 2.54, "Cl69–Ru53": 2.45}, "bonded_neighbours_Å": {"Ru53": "Cl69 2.45, 9 Ru at 2.58 to 2.82, Hf65 3.05", "Ru58": "Hf65 2.54, 9 Ru at 2.56 to 2.82", "Hf65": "Cl68 2.34, Cl67 2.51, Cl66 2.51, Cl69 2.53, Ru58 2.54, Ru53 3.05, Ru54 3.33, Ru57 3.35", "Cl69": "Ru53 2.45, Hf65 2.53"}, "bader_charges_e": {"Ru53": 0.02, "Ru58": -0.41, "Hf65": 2.11, "Cl69": -0.59, "sum over the atoms from the gas": -0.32}, "work_function_eV": 5.31, "dipole_e_Å": -0.09, "other_bonds_since_the_reactants": "Ru53–Hf65, Ru54–Hf65, Ru54–Cl66, Ru57–Hf65 and Ru57–Cl67 formed"}, {"state": "saddle 1", "is": "a saddle", "energy_eV": -2.86, "lengths_Å": {"Hf65–Cl69": 2.8, "Hf65–Ru58": 2.55, "Cl69–Ru53": 2.43}, "imaginary_wavenumber_per_cm": 49, "bonded_neighbours_Å": {"Ru53": "Cl69 2.43, 9 Ru at 2.55 to 2.80, Hf65 2.90", "Ru58": "Hf65 2.55, 9 Ru at 2.58 to 2.80", "Hf65": "Cl68 2.33, Cl66 2.48, Cl67 2.49, Cl69 2.80, Ru58 2.55, Ru53 2.90, Ru54 3.22, Ru57 3.32", "Cl69": "Ru53 2.43, Ru52 2.73, Ru49 2.80, Hf65 2.80"}, "bader_charges_e": {"Ru53": -0.03, "Ru58": -0.38, "Hf65": 2.06, "Cl69": -0.57, "sum over the atoms from the gas": -0.35}, "work_function_eV": 5.22, "dipole_e_Å": -0.04, "other_bonds_since_the_reactants": "Ru49–Cl69, Ru52–Cl69, Ru54–Hf65, Ru54–Cl66, Ru57–Hf65 and Ru57–Cl67 formed"}, {"state": "intermediate 1", "is": "a minimum", "energy_eV": -2.89, "lengths_Å": {"Hf65–Cl69": 3.36, "Hf65–Ru58": 2.49, "Cl69–Ru53": 2.46}, "other_bonds_since_the_reactants": "Ru49–Cl69, Ru52–Cl69, Ru53–Hf65, Ru54–Hf65, Ru54–Cl66, Ru57–Hf65 and Ru57–Cl67 formed"}, {"state": "saddle 2", "is": "a saddle", "energy_eV": -2.84, "lengths_Å": {"Hf65–Cl69": 3.99, "Hf65–Ru58": 2.42, "Cl69–Ru53": 2.47}, "imaginary_wavenumber_per_cm": 35, "bonded_neighbours_Å": {"Ru53": "Cl69 2.47, 9 Ru at 2.57 to 2.76, Hf65 3.45", "Ru58": "Hf65 2.42, 9 Ru at 2.54 to 2.76", "Hf65": "Cl68 2.37, Cl66 2.41, Cl67 2.41, Ru58 2.42, Ru54 3.45, Ru53 3.45, Ru57 3.46", "Cl69": "Ru52 2.44, Ru53 2.47, Ru49 2.50"}, "bader_charges_e": {"Ru53": 0.06, "Ru58": -0.46, "Hf65": 2.01, "Cl69": -0.49, "sum over the atoms from the gas": -0.38}, "work_function_eV": 4.77, "dipole_e_Å": 0.21, "other_bonds_since_the_reactants": "Ru49–Cl69, Ru52–Cl69, Ru54–Hf65, Ru54–Cl66, Ru57–Hf65 and Ru57–Cl67 formed"}, {"state": "intermediate 2", "is": "a minimum", "energy_eV": -2.85, "lengths_Å": {"Hf65–Cl69": 4.18, "Hf65–Ru58": 2.41, "Cl69–Ru53": 2.48}, "other_bonds_since_the_reactants": "Ru49–Cl69, Ru52–Cl69, Ru54–Cl66, Ru57–Cl67 and Ru63–Cl68 formed"}, {"state": "intermediate 3", "is": "a minimum", "energy_eV": -2.88, "lengths_Å": {"Hf65–Cl69": 4.45, "Hf65–Ru58": 2.48, "Cl69–Ru53": 2.48}, "other_bonds_since_the_reactants": "Ru49–Cl69, Ru52–Cl69, Ru54–Hf65, Ru54–Cl66, Ru59–Hf65, Ru63–Hf65 and Ru63–Cl68 formed"}, {"state": "saddle 3", "is": "a saddle", "energy_eV": -2.82, "lengths_Å": {"Hf65–Cl69": 4.21, "Hf65–Ru58": 2.48, "Cl69–Ru53": 2.48}, "imaginary_wavenumber_per_cm": 44, "bonded_neighbours_Å": {"Ru53": "Cl69 2.48, 9 Ru at 2.59 to 2.76", "Ru58": "Hf65 2.48, 9 Ru at 2.56 to 2.82", "Hf65": "Cl67 2.33, Cl66 2.41, Cl68 2.42, Ru58 2.48, Ru59 3.15, Ru54 3.15", "Cl69": "Ru52 2.44, Ru53 2.48, Ru49 2.50"}, "bader_charges_e": {"Ru53": 0.07, "Ru58": -0.46, "Hf65": 2.04, "Cl69": -0.49, "sum over the atoms from the gas": -0.31}, "work_function_eV": 4.97, "dipole_e_Å": 0.1, "other_bonds_since_the_reactants": "Ru49–Cl69, Ru52–Cl69, Ru54–Hf65, Ru54–Cl66, Ru59–Hf65 and Ru63–Cl68 formed"}, {"state": "the path's end", "is": "a minimum", "energy_eV": -2.92, "lengths_Å": {"Hf65–Cl69": 4.09, "Hf65–Ru58": 2.53, "Cl69–Ru53": 2.49}, "bonded_neighbours_Å": {"Ru53": "Cl69 2.49, 9 Ru at 2.59 to 2.75", "Ru58": "Hf65 2.53, 9 Ru at 2.58 to 2.81", "Hf65": "Cl67 2.33, Cl68 2.41, Cl66 2.41, Ru58 2.53, Ru54 2.97, Ru59 3.03", "Cl69": "Ru52 2.43, Ru53 2.49, Ru49 2.52"}, "bader_charges_e": {"Ru53": 0.06, "Ru58": -0.44, "Hf65": 2.05, "Cl69": -0.49, "sum over the atoms from the gas": -0.28}, "work_function_eV": 5.05, "dipole_e_Å": 0.05, "other_bonds_since_the_reactants": "Ru49–Cl69, Ru52–Cl69, Ru54–Hf65, Ru54–Cl66, Ru59–Hf65 and Ru59–Cl68 formed"}], "vibrations_at_its_top": {"method": "r²SCAN+rVV10, harmonic, with imaginary wavenumbers written as negative", "moving_atoms": "Cl4Hf", "zero_point_energy_less_the_reactants_eV": 0.01, "wavenumbers_per_cm": [365, 306, 289, 254, 170, 154, 137, 127, 90, 85, 70, 67, 32, 25, -31]}, "positions_Å": {"saddle 3": "Ru49 1.34 0.77 12.31; Ru52 2.70 -1.55 12.30; Ru53 4.05 0.76 12.32; Ru54 2.67 3.15 12.38; Ru58 5.44 3.07 12.27; Ru59 4.04 5.52 12.32; Ru63 6.73 5.44 12.33; Hf65 4.85 3.54 14.63; Cl66 2.46 3.32 14.90; Cl67 6.01 2.17 16.11; Cl68 5.57 5.85 14.77; Cl69 2.70 -0.06 14.24", "the path's end": "Ru49 1.34 0.76 12.30; Ru52 2.69 -1.56 12.30; Ru53 4.05 0.76 12.33; Ru54 2.63 3.12 12.38; Ru58 5.44 3.09 12.30; Ru59 4.06 5.51 12.37; Hf65 4.53 3.55 14.62; Cl66 2.16 3.17 14.83; Cl67 5.76 2.46 16.28; Cl68 4.46 5.95 14.84; Cl69 2.71 -0.09 14.24"}, "notes_on_the_results": {"doubts": ["At saddle 3 none of the step's own bonds is clearly forming or breaking: each is either well beyond a bond's length or little changed by the unstable mode, in which Cl68 moves most. So it's either a very loose saddle or that of another motion on the way, such as a group's turning. Values that rest on it are this path's, and a better path may lie lower."]}}], "rates": {"about": "Rates are by transition-state theory, from each named method's energies on r²SCAN+rVV10's structures, with a value for each temperature. The spread is the range of the methods' logarithms. rev-vdW-DF2 and optB88-vdW are close kin, so their agreement shows little. Gases are ideal, with their translation, rigid rotation, symmetry number and spin. Calculated vibrations are r²SCAN+rVV10's harmonic ones, of the whole molecule and of the surface's light atoms that it engages. A small imaginary one counts as real, and any under 50 cm⁻¹ is raised to that. Every site is taken to cover 0.2 nm², to match the calculated one, to ignore its neighbours and to trap each molecule that strikes it while it's empty. Desorption follows from that by detailed balance. “At once” marks a constant over kT/h, about 10¹³ s⁻¹, where this theory fails and no spread is given. A reaction's rate is how fast an unreacted site is converted for good, if that were its only reaction. A product can fall back until its by-product leaves, or until a further step uses it up, which is assumed to take a second. Only the time that a site spends unreacted is counted, so a rate can exceed that step's. The rate includes the wait for a molecule, so it can't exceed the collisions, and methods that all reach that limit may still differ on the barrier. Tunnelling, other conformers and a weakly bound molecule's free gliding are left out, so the spread isn't the whole error. These are single steps on an ideal face, and not rates of growth.", "celsius": [150, 250, 350, 450], "gas_pressure_Pa": 10, "log10_collisions_with_a_site_per_second": [4.2, 4.1, 4.1, 4.0], "the_whole_molecule": {"vibrations": "calculated", "entropy_of_adsorption_J_per_mol_K_at_250_C_and_1_bar": -177, "desorption": {"log10_prefactor_per_second_at_250_C": 17.1, "arrhenius_activation_energy_eV_at_250_C": {"r²SCAN+rVV10": 2.8, "rev-vdW-DF2": 2.29, "optB88-vdW": 2.27}, "log10_rate_constant_per_second": {"r²SCAN+rVV10": [-16.3, -9.9, -5.6, -2.5], "rev-vdW-DF2": [-10.2, -5.0, -1.4, 1.1], "optB88-vdW": [-9.9, -4.7, -1.2, 1.3], "spread": [6.4, 5.2, 4.4, 3.8]}}, "log10_share_of_sites_taken_if_it_did_not_react": {"r²SCAN+rVV10": [0.0, 0.0, 0.0, 0.0], "rev-vdW-DF2": [0.0, 0.0, 0.0, 0.0], "optB88-vdW": [0.0, 0.0, 0.0, 0.0], "spread": [0.0, 0.0, 0.0, 0.0]}}, "reactions": [{"equation": "HfCl₄ → HfCl₃* + Cl*", "note": "By r²SCAN+rVV10 at 150 °C its product mostly falls back, so its rate rests on the assumed further step, and would be higher if that is quicker, as when its parts move apart on the metal or one of them desorbs.", "vibrations": "calculated", "over_its_transition_state_from_the_bound_molecule": {"log10_prefactor_per_second_at_250_C": 12.7, "arrhenius_activation_energy_eV_at_250_C": {"r²SCAN+rVV10": 0.09, "rev-vdW-DF2": 0.08, "optB88-vdW": 0.13}, "log10_rate_constant_per_second": {"r²SCAN+rVV10": [11.5, 11.7, 11.9, 12.0], "rev-vdW-DF2": [11.7, 11.9, 12.0, 12.1], "optB88-vdW": [11.1, 11.4, 11.6, 11.7], "spread": [0.6, 0.5, 0.4, 0.4]}}, "log10_reverse_rate_constant_per_second": {"r²SCAN+rVV10": [11.4, 11.6, 11.7, 11.8], "rev-vdW-DF2": [11.5, 11.7, 11.8, 11.9], "optB88-vdW": [11.6, 11.8, 11.9, 12.0], "spread": [0.2, 0.2, 0.2, 0.2]}, "log10_rate_of_first_reaching_its_product_per_site_per_second": {"r²SCAN+rVV10": [4.2, 4.1, 4.1, 4.0], "rev-vdW-DF2": [4.2, 4.1, 4.1, 4.0], "optB88-vdW": [4.2, 4.1, 4.1, 4.0], "spread": [0.0, 0.0, 0.0, 0.0]}, "log10_rate_per_site_per_second": {"r²SCAN+rVV10": [0.2, 0.2, 0.2, 0.2], "rev-vdW-DF2": [0.2, 0.2, 0.2, 0.2], "optB88-vdW": [-0.5, -0.4, -0.3, -0.3], "spread": [0.7, 0.6, 0.5, 0.5]}}]}, "run_times": ["relaxations with a learned potential, and not DFT, 2 runs (69 atoms): 3 to 17 s each on one shared H100.", "anneals by molecular dynamics, and relaxations with a learned potential, and not DFT, 2 runs (69 atoms): 30 to 68 s each on one shared H100.", "search for poses with the learned potential PET-MAD-S 1.6.0 and D3 (69 atoms): 569 s on 16 vCPUs (Intel Xeon).", "r²SCAN+rVV10 relaxation in our DFT code, with the learned potential PET-MAD choosing the steps, 7 runs (64 to 69 atoms): 82 to 241 s each on 16 vCPUs (AMD EPYC).", "r²SCAN+rVV10 single point in our DFT code, with a search for lower electronic states, 10 runs (64 to 69 atoms): 472 to 795 s each on 16 vCPUs (AMD EPYC).", "r²SCAN+rVV10 relaxation of a molecule in our DFT code, with the learned potential PET-MAD choosing the steps (5 atoms): 25 s on 8 vCPUs (AMD EPYC).", "r²SCAN+rVV10 single point of a molecule in our DFT code, with a search for lower electronic states (5 atoms): 30 s on 8 vCPUs (AMD EPYC).", "search for the step's paths with the learned potential PET-MAD and D3(BJ) (69 atoms): 1,061 s on 16 vCPUs (AMD EPYC).", "r²SCAN+rVV10 search for saddles and their ends in our DFT code, with the learned potential PET-MAD choosing the steps (69 atoms): 6,262 s on 16 vCPUs (AMD EPYC).", "rev-vdW-DF2 single point of a molecule in our DFT code, with a search for lower electronic states (5 atoms): 24 s on 8 vCPUs (AMD EPYC).", "optB88-vdW single point of a molecule in our DFT code, with a search for lower electronic states (5 atoms): 24 s on 8 vCPUs (AMD EPYC).", "RPBE single point of a molecule in our DFT code, with a search for lower electronic states (5 atoms): 12 s on 8 vCPUs (AMD EPYC).", "rev-vdW-DF2 single point in our DFT code, with a search for lower electronic states, 2 runs (64 to 69 atoms): 245 to 416 s each on 16 vCPUs (AMD EPYC).", "optB88-vdW single point in our DFT code, with a search for lower electronic states, 2 runs (64 to 69 atoms): 218 to 465 s each on 16 vCPUs (AMD EPYC).", "RPBE single point in our DFT code, with a search for lower electronic states, 2 runs (64 to 69 atoms): 271 to 357 s each on 16 vCPUs (AMD EPYC).", "rev-vdW-DF2 single points on 5 structures in our DFT code, with a search for lower electronic states (69 atoms): 1,239 s on 16 vCPUs (AMD EPYC).", "optB88-vdW single points on 5 structures in our DFT code, with a search for lower electronic states (69 atoms): 1,330 s on 16 vCPUs (AMD EPYC).", "RPBE single points on 5 structures in our DFT code, with a search for lower electronic states (69 atoms): 1,274 s on 16 vCPUs (AMD EPYC).", "r²SCAN+rVV10 force constants by finite differences in our DFT code, 3 runs (69 atoms): 1,351 to 2,322 s each on 16 vCPUs (AMD EPYC, Intel Xeon).", "r²SCAN+rVV10 force constants by finite differences in our DFT code (5 atoms): 136 s on 8 vCPUs (Intel Xeon)."]}